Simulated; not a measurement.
{"formula": "K3PrDy2O6", "space_group": "C2/m", "property": "effective masses", "method": {"name": "r²SCAN without spin–orbit coupling or phonons, as the bare bands' conductivity masses, averaged over each edge's carriers at 300 K", "program": "Our DFT code and BoltzTraP2 26.3.1"}, "notes": ["A carrier's mass is the harmonic mean over directions.", "The distance to the next band is the least at one k-point, among the states within 0.1 eV of the edge.", "Real 4f levels, which are left out, can lie within the gap, and then take the place of a band edge.", "Coordinates of k are in the reciprocal axes of the conventional cell.", "The remaining notes are on the crystal's structure and ground state.", "Pr and Dy are calculated as trivalent, with their 4f electrons held in the core, so those moments and levels are left out. Their PAW files are pslibrary's, regenerated with an added f projector that was set by agreement with VASP.", "Pr's filled 4f level can really lie above the anions' bands, and narrow the gap greatly.", "The gap in r²SCAN is usually too narrow, unless a real 4f level lies inside it."], "caution": "Some of these results are doubtful; see the notes after them.", "values": {"electron_mass_mₑ": 0.73, "electron_masses_by_direction_mₑ": {"at 3° from [101]": 0.67, "along b": 0.73, "at 7° from [10−1]": 0.79}, "electron_density_of_states_mass_mₑ": 1.4, "effective_density_of_conduction_states_at_300_K_per_cm3": 4e+19, "conduction_bottom_at": "zone-boundary point k = (0, 1, 0)", "distance_to_the_next_conduction_band_eV": 0.7, "hole_mass_mₑ": 3.1, "hole_masses_by_direction_mₑ": {"at 3° from a": 2.2, "along b": 2.5, "at 3° from the normal to the ab plane": 8.5}, "hole_density_of_states_mass_mₑ": 5.6, "effective_density_of_valence_states_at_300_K_per_cm3": 3.3e+20, "valence_top_at": "Γ", "distance_to_the_next_valence_band_eV": 0.0}, "structure": {"cell": {"a": 6.102, "b": 10.57, "c": 6.541, "beta": 108.11}, "sites": [["K", "2a", 0, 0, 0], ["K", "4g", 0, 0.3315, 0], ["Pr", "2d", 0, 0.5, 0.5], ["Dy", "4h", 0, 0.1666, 0.5], ["O", "4i", 0.2158, 0, 0.6891], ["O", "8j", 0.2364, 0.3265, 0.6886]], "relaxed_in": "r²SCAN", "starting_structure": "a calculated one from the Alexandria database"}, "ground_state": {"method": "r²SCAN", "program": "our DFT code", "energy_above_hull_meV_per_atom": 9, "magnetic_order_without_4f_moments": "none"}, "notes_on_the_results": {"notes": ["Two bands meet at the valence top, to within 5 meV."], "on_the_method": {"known_error": "We have no test on bands as narrow as its holes', whose masses depend strongly on the functional, and whose real carriers often hop as small polarons."}}, "run_times": {"this_property": ["Our DFT code, r²SCAN single point with band energies, 5 runs (12 atoms, 45 k-points): from 6 s (bands at 88 k-points) to 21 s (bands at 320 k-points) on 16 vCPUs (Intel Xeon), summing to 74 s.", "BoltzTraP2, band interpolation and Boltzmann transport (12 atoms, 8 bands, 598 irreducible k-points): 6 s on 4 vCPUs (AMD EPYC).", "Together these used 20 vCPU-minutes."]}}